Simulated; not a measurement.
{"series": "Responses to fields and strains: HfO2 with 2n Gd on cation sites and n anion vacancies, in a cell of 32 formula units, as a (001) film at -2% strain", "what_changes": "the number n", "about": "These values are gathered from the members' own records, and the series may have further members that aren't given here. A pair of members is compared in the methods that have both. The methods disagree on it if two put it in opposite orders, each by more than any stated margin, and it's otherwise too close to tell if one is within that margin. Signs are counted likewise. A percentage is null where the mean size is within the margin. Agreement between methods doesn't show that they're right.", "quantities": [{"quantity": "the polar phase's static permittivity normal to the film", "methods_and_checks": ["DFT, for one domain at 0 K, from structures that the learned potential PET-MAD proposed. Each functional has its own relaxations. Against measurements, the static permittivity of stress-free cells in r²SCAN+rVV10 had errors of −31 to +145% (8 values) in HfO2 and its alloys and −11 to +27% (6 values) in ZrO2 and its alloys."], "members": [{"member": "n = 0 (Hf32O64)", "r²SCAN+rVV10": 20.4, "r²SCAN": 20.9, "PBEsol": 21.3, "LDA": 20.2}, {"member": "n = 1 (Hf30Gd2O63)", "r²SCAN+rVV10": 21.8, "r²SCAN": 22.2, "PBEsol": 22.7, "LDA": 21.8}, {"member": "n = 2 (Hf28Gd4O62)", "r²SCAN+rVV10": 23.3, "r²SCAN": 23.9, "PBEsol": 24.6, "LDA": 24.3}], "agreement": {"margin": 0.2, "all methods": {"on_each_member's_sign": {"agree": 3, "disagree": 0}, "on_each_pair's_order": {"agree": 3, "disagree": 0}}, "r²SCAN against r²SCAN+rVV10": {"on_each_member's_sign": {"agree": 3, "disagree": 0}, "on_each_pair's_order": {"agree": 3, "disagree": 0}, "mean_difference": 0.5, "mean_absolute_difference_as_percent_of_the_mean_size": 2.3, "mean_absolute_difference_in_changes_between_members_as_percent_of_their_mean_size": 6.9}, "PBEsol against r²SCAN+rVV10": {"on_each_member's_sign": {"agree": 3, "disagree": 0}, "on_each_pair's_order": {"agree": 3, "disagree": 0}, "mean_difference": 1.03, "mean_absolute_difference_as_percent_of_the_mean_size": 4.7, "mean_absolute_difference_in_changes_between_members_as_percent_of_their_mean_size": 13.8}, "LDA against r²SCAN+rVV10": {"on_each_member's_sign": {"agree": 3, "disagree": 0}, "on_each_pair's_order": {"agree": 3, "disagree": 0}, "mean_difference": 0.267, "mean_absolute_difference_as_percent_of_the_mean_size": 1.8, "mean_absolute_difference_in_changes_between_members_as_percent_of_their_mean_size": 41.4}}}, {"quantity": "the polar phase's e33, in C/m²", "methods_and_checks": ["DFT, for one domain at 0 K, from structures that the learned potential PET-MAD proposed. Each functional has its own relaxations. Signs are for an axis along the polarisation, as counted from the fluorite structure. This quantity wasn't checked against measurements in HfO2 or ZrO2."], "members": [{"member": "n = 0 (Hf32O64)", "r²SCAN+rVV10": -0.82, "r²SCAN": -0.65, "PBEsol": -0.75, "LDA": -0.92}, {"member": "n = 1 (Hf30Gd2O63)", "r²SCAN+rVV10": -0.94, "r²SCAN": -0.75, "PBEsol": -0.84, "LDA": -1.04}, {"member": "n = 2 (Hf28Gd4O62)", "r²SCAN": -0.3, "PBEsol": -0.43, "LDA": -0.62}]}, {"quantity": "the polar phase's d33 with its plane clamped, in pm/V", "methods_and_checks": ["DFT, for one domain at 0 K, from structures that the learned potential PET-MAD proposed. Each functional has its own relaxations. Signs are for an axis along the polarisation, as counted from the fluorite structure. This quantity wasn't checked against measurements in HfO2 or ZrO2."], "members": [{"member": "n = 0 (Hf32O64)", "r²SCAN+rVV10": -1.87, "r²SCAN": -1.47, "PBEsol": -1.77, "LDA": -2.09}, {"member": "n = 1 (Hf30Gd2O63)", "r²SCAN+rVV10": -2.31, "r²SCAN": -1.82, "PBEsol": -2.11, "LDA": -2.53}, {"member": "n = 2 (Hf28Gd4O62)", "r²SCAN": -0.63, "PBEsol": -1.03, "LDA": -1.42}]}, {"quantity": "the tetragonal phase's static permittivity normal to the film, with its fourfold axis along the film's normal", "methods_and_checks": ["DFT, for one domain at 0 K, from structures that the learned potential PET-MAD proposed. Each functional has its own relaxations. Against measurements, the static permittivity of stress-free cells in r²SCAN+rVV10 had errors of −31 to +145% (8 values) in HfO2 and its alloys and −11 to +27% (6 values) in ZrO2 and its alloys."], "members": [{"member": "n = 0 (Hf32O64)", "r²SCAN+rVV10": 16.5, "r²SCAN": 16.4, "PBEsol": 17.6, "LDA": 17.8}, {"member": "n = 2 (Hf28Gd4O62)", "note": "In every method the tetragonal cell has distorted with the cell's own period, and only 43 to 71% of the Hf and Zr that could have eight bonds keep them. That can halve its permittivity.", "r²SCAN+rVV10": 27.0, "r²SCAN": 27.9, "PBEsol": 28.5, "LDA": 26.3}], "agreement": {"margin": 0.3, "all methods": {"on_each_member's_sign": {"agree": 2, "disagree": 0}, "on_each_pair's_order": {"agree": 1, "disagree": 0}}, "r²SCAN against r²SCAN+rVV10": {"on_each_member's_sign": {"agree": 2, "disagree": 0}, "on_each_pair's_order": {"agree": 1, "disagree": 0}, "mean_difference": 0.4, "mean_absolute_difference_as_percent_of_the_mean_size": 2.3, "mean_absolute_difference_in_changes_between_members_as_percent_of_their_mean_size": 9.5}, "PBEsol against r²SCAN+rVV10": {"on_each_member's_sign": {"agree": 2, "disagree": 0}, "on_each_pair's_order": {"agree": 1, "disagree": 0}, "mean_difference": 1.3, "mean_absolute_difference_as_percent_of_the_mean_size": 6.0, "mean_absolute_difference_in_changes_between_members_as_percent_of_their_mean_size": 3.8}, "LDA against r²SCAN+rVV10": {"on_each_member's_sign": {"agree": 2, "disagree": 0}, "on_each_pair's_order": {"agree": 1, "disagree": 0}, "mean_difference": 0.3, "mean_absolute_difference_as_percent_of_the_mean_size": 4.6, "mean_absolute_difference_in_changes_between_members_as_percent_of_their_mean_size": 19.0}}}, {"quantity": "the monoclinic phase's static permittivity normal to the film, with its long axis (when stress-free) along the film's normal and its twofold axis in the film's plane", "methods_and_checks": ["DFT, for one domain at 0 K, from structures that the learned potential PET-MAD proposed. Each functional has its own relaxations. Against measurements, the static permittivity of stress-free cells in r²SCAN+rVV10 had errors of −31 to +145% (8 values) in HfO2 and its alloys and −11 to +27% (6 values) in ZrO2 and its alloys."], "members": [{"member": "n = 0 (Hf32O64)", "r²SCAN+rVV10": 14.3, "r²SCAN": 14.5, "PBEsol": 14.9, "LDA": 14.2}, {"member": "n = 1 (Hf30Gd2O63)", "r²SCAN+rVV10": 14.5, "r²SCAN": 14.8, "PBEsol": 15.1, "LDA": 14.4}, {"member": "n = 2 (Hf28Gd4O62)", "r²SCAN+rVV10": 15.0, "r²SCAN": 15.3, "PBEsol": 15.6, "LDA": 14.9}], "agreement": {"margin": 0.2, "all methods": {"on_each_member's_sign": {"agree": 3, "disagree": 0}, "on_each_pair's_order": {"agree": 2, "disagree": 0, "too_close_to_tell": 1}}, "r²SCAN against r²SCAN+rVV10": {"on_each_member's_sign": {"agree": 3, "disagree": 0}, "on_each_pair's_order": {"agree": 2, "disagree": 0, "too_close_to_tell": 1}, "mean_difference": 0.267, "mean_absolute_difference_as_percent_of_the_mean_size": 1.8, "mean_absolute_difference_in_changes_between_members_as_percent_of_their_mean_size": 14.3}, "PBEsol against r²SCAN+rVV10": {"on_each_member's_sign": {"agree": 3, "disagree": 0}, "on_each_pair's_order": {"agree": 2, "disagree": 0, "too_close_to_tell": 1}, "mean_difference": 0.6, "mean_absolute_difference_as_percent_of_the_mean_size": 4.1, "mean_absolute_difference_in_changes_between_members_as_percent_of_their_mean_size": 0.0}, "LDA against r²SCAN+rVV10": {"on_each_member's_sign": {"agree": 3, "disagree": 0}, "on_each_pair's_order": {"agree": 2, "disagree": 0, "too_close_to_tell": 1}, "mean_difference": -0.1, "mean_absolute_difference_as_percent_of_the_mean_size": 0.7, "mean_absolute_difference_in_changes_between_members_as_percent_of_their_mean_size": 0.0}}}]}